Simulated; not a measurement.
{"formula": "GaAsO4", "space_group": "P3_121", "property": "point defect", "of": {"defect": "interstitial As"}, "method": {"name": "HSE06 supercell at one k-point, with the atoms held where r²SCAN left them after a search in PBEsol, and corrected for its size", "program": "VASP 6.6.1, with our DFT code for the band gap and the permittivities, and pydefect 0.10.1 for the correction", "known_error": "This sort of defect wasn't checked systematically, but donors' levels deeper than 0.1 eV were 0.3 eV from measured ones on average, and anion vacancies' 0.5 eV."}, "notes": ["Charges from +3 to +1 were calculated, in a supercell of 72 atoms whose images lie 10.0 Å apart. There, at one mean-value k-point, away from Γ, VASP relaxed twelve defect structures with PBEsol, and then, with r²SCAN, the best at each charge that the defect held. A relaxation stops, often at its first step in the second functional, once it is predicted to gain under 4 meV more in the first or 8 meV in the second, and that gain is counted. One that runs out of steps may have up to 50 meV left. The size correction (after Kumagai and Oba) uses a static permittivity of 5.9 to 6.0 by axis.", "Each charge's spin was chosen in PBEsol, at a k-point that splits degenerate levels, so a higher one may be the true one. Only its likeliest places were calculated, so a lower one may have been missed. Only the nearest neighbours are listed, so longer bonds may be left out.", "The remaining notes are on the crystal's structure and ground state.", "The gap in r²SCAN is typically 20 to 30% too narrow, by our tests."], "caution": "Some of these results are doubtful; see the notes after them.", "values": {"host_band_gap_eV": 5.41, "stable_charges": [3, 2, 1, 0], "further_charges_may_be_stable": true, "transition_levels": [{"charges": "+3/+2", "above_valence_band_eV": 3.02, "below_conduction_band_eV": 2.39}, {"charges": "+2/+1", "above_valence_band_eV": 3.3, "below_conduction_band_eV": 2.11}, {"charges": "+1/0", "above_valence_band_eV": 5.25, "below_conduction_band_eV": 0.16, "kind": "shallow donor"}]}, "structure": {"cell": {"a": 4.999, "c": 11.439}, "sites": [["Ga", "3a", 0.451, 0, "1/3"], ["As", "3b", 0.4491, 0, "5/6"], ["O", "6c", 0.0801, 0.6825, 0.2836], ["O", "6c", 0.1014, 0.7044, 0.7949]], "relaxed_in": "r²SCAN", "starting_structure": "a measured one from the Crystallography Open Database"}, "ground_state": {"method": "r²SCAN", "program": "our DFT code", "energy_above_hull_meV_per_atom": 0, "magnetic_order": "none"}, "notes_on_the_results": {"notes": ["VASP then ran HSE06 on three of the defect's structures and on the perfect cell, with the atoms held. Those are the states that were stable in r²SCAN or might become so, and the hybrid hasn't tested any other charge. The valence-band top is the perfect cell's highest level, moved by r²SCAN's step from its k-point to the true top, and the gap of 5.4 eV is HSE06's by our DFT code.", "As the Fermi level rises through the gap, the defect's charge goes from +3 to +2, then +1, then 0. (+3/+2) lies 3.02 eV above the valence-band top and 2.39 eV below the conduction-band bottom. (+2/+1) lies 3.30 eV above the valence-band top and 2.11 eV below the conduction-band bottom. (+1/0) is shallow: no supercell had that charge, and a hydrogen-like model with a calculated band mass of 0.43 free-electron masses binds it by roughly 0.16 eV. No negative state was found to be stable in the gap.", "Counting from the valence-band top, the study from r²SCAN's energies, in the same gap, has (+3/+2) at 2.79 eV; (+2/+1) at 3.25 eV; (+1/0) shallow, about 0.16 eV from the conduction-band bottom by a hydrogen-like model.", "At a charge of +3, it has 4 O at 1.82 to 2.14 Å, and one Ga atom has moved 1.5 Å away from it. At a charge of +2, with one unpaired electron and 85% of the atoms' spin on two O and one As, it has 3 O at 1.82 to 1.99 Å, and one Ga atom has moved 1.8 Å away from it. At a charge of +1, it has 2 O at 1.70 to 2.06 Å, and one Ga atom has moved 1.9 Å away from it.", "No run was made at a charge of 0, so a deeper state there isn't ruled out. No run was made at a negative charge, since the search stops where PBEsol shows no level of the defect's own for more electrons, so such a state isn't ruled out. The search stops at a charge of +3, though the defect has more electrons to lose. So a level may be missing where the Fermi level is low. No search was made for a distortion that traps its electron on the host's atoms, and one so light is taken to stay free.", "A shallow level's depth isn't the hybrid's own, since the model takes its mass and permittivity from the study in r²SCAN. HSE06 often makes so wide a gap too narrow, by a few tenths of an eV or, in the widest, by over 2 eV, so levels may lie further from one edge or both than is given, and one just inside the true gap may be missed."]}, "run_times": {"this_property": ["Our DFT code, r²SCAN single point (18 atoms, 50 k-points): 8 s on 4 vCPUs (AMD EPYC 9R45).", "Our DFT code, HSE06 single point (18 atoms, 36 k-points): 29 s on 16 vCPUs (AMD EPYC).", "Our DFT code, r²SCAN single point with band energies (18 atoms, 72 k-points, bands at 4 k-points): 12 s on 4 vCPUs (Intel Xeon 6975P-C).", "Our DFT code, r²SCAN DFPT Γ-point phonons, permittivity and Born charges with their ground state (18 atoms, 50 k-points, further k-points of its own for the field's response): 1.8 min on 4 vCPUs (Intel Xeon 6975P-C).", "pydefect, finite-size charge corrections, 18 runs: 2 to 3 s each on 4 vCPUs, summing to 40 s.", "Its runs, timed or not, include those on the perfect crystal, and the semilocal search for the defect's structures."]}}